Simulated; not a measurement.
{"formula": "CaPd6Ge4", "space_group": "P-6m2", "property": "Bader charges", "method": {"name": "r²SCAN, with Bader's analysis of the density", "program": "our DFT code", "known_error": "In our tests on over 100 crystals, our DFT code's and VASP's mean charges of an element differed by 0.01 e in the median, and by about 0.3 e at most, in perchlorates, where our DFT code's match a calculation with all the electrons."}, "notes": ["Sites are numbered by element in the order of the structure's list, and are given only where an element's atoms differ by 0.05 e or more.", "A Bader charge is not an oxidation state: in a salt it's usually smaller, and in an alloy it also counts how the atoms share the space.", "Our own script averages the atoms' charges, and gives any maximum of the density on a bond between two like atoms of a non-metal or metalloid to those atoms.", "Electrons between the atoms, as in an electride, count as an atom's unless the density has a maximum there."], "values": {"mean_charges_e": {"Ca": 1.41, "Pd": -0.38, "Ge": 0.22}, "charges_of_unlike_sites_e": {"Pd1": -0.3, "Pd2": -0.46, "Ge1": 0.4, "Ge2": 0.16}, "mean_basin_volumes_Å3": {"Ca": 13.2, "Pd": 17.6, "Ge": 15.3}}, "structure": {"cell": {"a": 7.324, "c": 3.884}, "sites": [["Ca", "1a", 0, 0, 0], ["Pd", "3j", 0.5356, 0.4644, 0], ["Pd", "3k", 0.2002, 0.7998, 0.5], ["Ge", "1c", "1/3", "2/3", 0], ["Ge", "3k", 0.8102, 0.1898, 0.5]], "relaxed_in": "r²SCAN", "starting_structure": "a calculated one from the Alexandria database"}, "ground_state": {"method": "r²SCAN", "program": "our DFT code", "energy_above_hull_meV_per_atom": 0, "magnetic_order": "none"}, "run_times": {"this_property": ["Our DFT code, r²SCAN single point with Bader charges (11 atoms, 637 k-points): 45 s on 4 vCPUs (AMD EPYC)."]}}